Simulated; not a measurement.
{"formula": "Cu2V2O7", "space_group": "P-1", "property": "electric field gradients and quadrupole couplings", "method": {"name": "r²SCAN", "program": "dft", "known_error": "In our tests on 74 crystals, none a known magnet or with a U, 83 quadrupole couplings lay typically 10% from the measured ones, but small ones can be far off, and in four salts with nearly degenerate d orbitals Fe's Mössbauer splittings were mostly 1.6 to 3 times too large."}, "notes": ["The gradients are for atoms at rest. Vzz is the tensor's principal value of largest size. A coupling is the size of eQVzz/h, for the isotope's tabulated quadrupole moment Q (Stone, IAEA, INDC(NDS)-0833, 2021). A site's number counts its element's sites in the structure's order.", "The gradients are those of the magnetic state, whose order, uneven filling of the orbitals or slight distortion can give a site a gradient or an asymmetry that the structure's symmetry forbids. Where it makes a site's atoms differ, the largest is given. An NQR line leaves out the hyperfine field of that order, which would split it.", "The remaining notes are on the crystal's structure and ground state.", "A real form can lie above another if it is made at high pressure or temperature. DFT can also misrank two forms, as r²SCAN puts rutile above anatase, and hcp Co above bcc.", "r²SCAN can choose the wrong magnetic order, or give one to a crystal that really has none."], "caution": "Some of these results are doubtful; see the notes after them.", "values": {"sites": {"Cu1": {"Vzz_1e21_V_per_m2": -12.2, "asymmetry": 0.27, "Vzz_axis": "at 87° to its shortest bond (to O)", "isotope": "63Cu", "quadrupole_coupling_size_MHz": 65.0, "highest_NQR_line_MHz": 32.9}, "Cu2": {"Vzz_1e21_V_per_m2": -14.0, "asymmetry": 0.05, "Vzz_axis": "at 90° to its shortest bond (to O)", "isotope": "63Cu", "quadrupole_coupling_size_MHz": 74.5, "highest_NQR_line_MHz": 37.3}, "V1": {"Vzz_1e21_V_per_m2": -2.54, "asymmetry": 0.78, "isotope": "51V", "quadrupole_coupling_size_MHz": 3.19, "highest_NQR_line_MHz": 0.639}, "V2": {"Vzz_1e21_V_per_m2": 3.97, "asymmetry": 0.44, "isotope": "51V", "quadrupole_coupling_size_MHz": 4.99, "highest_NQR_line_MHz": 1.05}, "O1": {"Vzz_1e21_V_per_m2": 4.12, "asymmetry": 0.35, "isotope": "17O", "quadrupole_coupling_size_MHz": 2.55, "highest_NQR_line_MHz": 0.748}, "O2": {"Vzz_1e21_V_per_m2": 5.18, "asymmetry": 0.35, "isotope": "17O", "quadrupole_coupling_size_MHz": 3.21, "highest_NQR_line_MHz": 0.94}, "O3": {"Vzz_1e21_V_per_m2": -4.54, "asymmetry": 0.24, "isotope": "17O", "quadrupole_coupling_size_MHz": 2.81, "highest_NQR_line_MHz": 0.833}, "O4": {"Vzz_1e21_V_per_m2": 5.31, "asymmetry": 0.74, "isotope": "17O", "quadrupole_coupling_size_MHz": 3.29, "highest_NQR_line_MHz": 0.908}, "O5": {"Vzz_1e21_V_per_m2": 3.55, "asymmetry": 0.33, "isotope": "17O", "quadrupole_coupling_size_MHz": 2.2, "highest_NQR_line_MHz": 0.646}, "O6": {"Vzz_1e21_V_per_m2": -4.92, "asymmetry": 0.16, "isotope": "17O", "quadrupole_coupling_size_MHz": 3.04, "highest_NQR_line_MHz": 0.908}, "O7": {"Vzz_1e21_V_per_m2": -5.43, "asymmetry": 0.94, "isotope": "17O", "quadrupole_coupling_size_MHz": 3.36, "highest_NQR_line_MHz": 0.896}}}, "structure": {"cell": {"a": 5.049, "b": 5.82, "c": 9.4, "alpha": 99.45, "beta": 97.52, "gamma": 97.27}, "sites": [["Cu", "2i", 0.2181, 0.3506, 0.4956], ["Cu", "2i", 0.2319, 0.3517, 0.9882], ["V", "2i", 0.2118, 0.7631, 0.802], ["V", "2i", 0.3345, 0.8316, 0.2818], ["O", "2i", 0.0558, 0.1891, 0.1187], ["O", "2i", 0.0846, 0.6787, 0.1498], ["O", "2i", 0.1142, 0.6201, 0.6221], ["O", "2i", 0.2287, 0.0444, 0.3914], ["O", "2i", 0.3991, 0.0435, 0.8086], ["O", "2i", 0.4102, 0.5989, 0.8964], ["O", "2i", 0.4533, 0.6351, 0.38]], "relaxed_in": "r²SCAN", "starting_structure": "a measured one from the Crystallography Open Database"}, "ground_state": {"method": "r²SCAN", "program": "dft", "energy_above_hull_meV_per_atom": 6, "magnetic_order": "antiferromagnetic"}, "notes_on_the_results": {"notes": ["By Löwdin's projections, Cu1's d orbitals hold 9.23 electrons, and dxy + dx²−y² − (dxz + dyz)/2 − dz² is −0.61, with z along the axis of Vzz; Cu2's d orbitals hold 9.23 electrons, and dxy + dx²−y² − (dxz + dyz)/2 − dz² is −0.63, with z along the axis of Vzz. These counts move charge from anions to cations, so they compare only between sites with like neighbours, and to about 0.03 electron. A positive imbalance makes Vzz more positive, but uneven p orbitals, which aren't counted, often outweigh it.", "Where the asymmetry is near 1, Vzz's sign and axis say little.", "The remaining notes are on the crystal's structure and ground state.", "The crystal lies 6 meV per atom above another structure of this formula, a measured one (COD 9009357) in space group C2/c.", "Without a U, the gap in r²SCAN of a compound with moments on an open d shell can be several times too narrow."]}, "run_times": {"this_property": ["r²SCAN single point with electric field gradients (22 atoms, 160 k-points, spin-polarised): 65 s on 16 vCPUs (AMD EPYC).", "r²SCAN single point (22 atoms, 160 k-points, spin-polarised): 98 s on 16 vCPUs (AMD EPYC).", "Together these used 43 vCPU-minutes."]}}